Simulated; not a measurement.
{"formula": "MnGe2Br6", "space_group": "C2/m", "property": "magnetic ground state among collinear orders", "method": {"name": "r²SCAN+U+rVV10 (U = 1.7 eV on Mn)", "program": "dft", "known_error": "On oxides and halides with a U in our tests, it told rightly whether a magnet has a net moment or is an antiferromagnet in 158 of 184, missed measured ordered moments by 0.3 μB on average, and gave an order to 10 of 11 that really have none. Its competing phases and elements may have used any of our builds. Put on one zero, their energies agreed within 0.13 meV per atom in nine of ten, but about one magnetic run in fifty ended in another state."}, "notes": ["The moments are spins alone, and a site's is that within a sphere whose radius is about 0.4 of its atom's shortest bond.", "A label such as Br3 counts that element's sites, in the structure's order.", "In our tests on five chlorides and bromides, the gap in r²SCAN with a U was up to 1.5 eV too narrow."], "caution": "Some of these results are doubtful; see the notes after them.", "structure": {"cell": {"a": 14.374, "b": 3.943, "c": 9.301, "beta": 103.81}, "sites": [["Mn", "2a", 0, 0, 0], ["Ge", "4i", 0.3335, 0, 0.6691], ["Br", "4i", 0.0229, 0, 0.2948], ["Br", "4i", 0.3063, 0, 0.3532], ["Br", "4i", 0.3663, 0, 0.9737]], "relaxed_in": "r²SCAN+U+rVV10 (U = 1.7 eV on Mn)", "starting_structure": "a calculated one from the Alexandria database"}, "values": {"magnetic_order": "antiferromagnetic", "kind_of_order_is_decided_in_this_method": false, "net_moment_μB_per_formula_unit": 0.0, "site_moments_μB": {"Mn": [4.56, -4.56], "Br3": [0.04, -0.04]}, "list_of_orders": [{"order": "the ground state's order (spins opposed in none of the Mn–Mn pairs at 3.94 Å, all at 7.45 Å and all at 9.30 Å)", "energy_meV_per_magnetic_atom": -0.4}, {"order": "spins opposed in none of the Mn–Mn pairs at 3.94 Å, all at 7.45 Å and half at 9.30 Å", "energy_meV_per_magnetic_atom": -0.4}, {"order": "spins opposed in none of the Mn–Mn pairs at 3.94 Å, none at 7.45 Å and all at 9.30 Å", "energy_meV_per_magnetic_atom": -0.2}, {"order": "spins opposed in none of the Mn–Mn pairs at 3.94 Å, all at 7.45 Å and none at 9.30 Å", "energy_meV_per_magnetic_atom": -0.1}, {"order": "parallel spins", "energy_meV_per_magnetic_atom": 0}, {"order": "spins opposed in all of the Mn–Mn pairs at 3.94 Å, half at 7.45 Å and all at 9.30 Å", "energy_meV_per_magnetic_atom": 0.4}]}, "ground_state": {"method": "r²SCAN+U+rVV10", "program": "dft", "energy_above_hull_meV_per_atom": 12}, "notes_on_the_results": {"notes": ["By their coarse meshes of k-points, the list's energies can be several meV off.", "The magnetic order is undecided, since the lowest states are too close to rank with confidence. One of them has a net moment of 5.0 μB per formula unit, and the values are for another. Spins are parallel out to 3.94 Å, and opposed in all of the Mn–Mn pairs at 7.45 Å and in none at 7.89 Å.", "This is the lowest state found from 11 collinear starts. The list's distances and energies, per Mn, are from rougher runs with fewer k-points, on the structure relaxed from parallel spins. With the full k-points, and relaxed only where that promised a gain, this state lies 0.4 meV per Mn below parallel spins. Relaxing this order promised next to no gain, so its structure is the one to which the parallel start relaxed. The list leaves out further states, from +0.6 up."]}}